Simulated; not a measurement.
{"formula": "CaAg2InF8", "space_group": "P2/m", "property": "magnetic moments under pressure", "method": {"name": "r²SCAN, from cells of slightly less and more volume with the shape and atoms relaxed, at 0 K", "program": "dft", "known_error": "In our tests of r²SCAN on three strongly magnetic metals, the net moment's fall with pressure was within 12% of the measured one in two of them, but three times too small in YFe₂, and in 29 crystals whose d ln m/d ln V was 1 or more, another meta-GGA found no magnetic order in half, and typically differed by a factor of two in the rest."}, "notes": ["The remaining notes are on the crystal's structure and ground state.", "Without a U, r²SCAN can turn an insulating oxide or halide with moments into a metal.", "r²SCAN can give a metal moments that are too large, or that the real one lacks, and can choose the wrong order."], "caution": "The crystal's structure or ground state is in some doubt; see the notes after the results.", "structure": {"cell": {"a": 5.508, "b": 3.916, "c": 7.415, "beta": 92.96}, "sites": [["Ag", "2m", 0.4986, 0, 0.7496], ["Ca", "1b", 0, 0.5, 0], ["In", "1f", 0, 0.5, 0.5], ["F", "2m", 0.2227, 0, 0.5126], ["F", "2m", 0.2465, 0, 0.0111], ["F", "2n", 0.2255, 0.5, 0.7415], ["F", "2n", 0.2329, 0.5, 0.28]], "relaxed_in": "r²SCAN", "starting_structure": "a calculated one from the Alexandria database"}, "values": {"log_moment_slope_with_log_volume": 0.02, "hydrostatic_bulk_modulus_GPa": 90.4}, "ground_state": {"method": "r²SCAN", "program": "dft", "energy_above_hull_meV_per_atom": 42, "magnetic_order": "ferromagnetic", "kind_of_order_is_decided_in_this_method": false}, "notes_on_the_results": {"notes": ["With 2% less and more volume (steps of 0.02 in ln V), and the shape and atoms relaxed, in the same magnetic order, the pressure changes by +1.91 and −1.70 GPa, which is a bulk modulus of 90.4 GPa. Each 1% of volume changes a by 0.36%, b by 0.40% and c by 0.25%, and the angles too.", "The integral of the spin density's size, which is 0.09 μB per atom, changes by −0.04% when squeezed and by +0.04% when stretched, so d ln m/d ln V is 0.02. The net moment doesn't change.", "The remaining notes are on the crystal's structure and ground state.", "The crystal's relaxation began in space group P-1 with 12 atoms in the primitive cell, and ended within 0.03 Å of the higher symmetry of space group P2/m.", "The magnetic order is undecided, since the lowest states are too close to rank with confidence.", "The ground state's Fermi level lies about 0.2 eV below a gap of about 2.3 eV, with 1 hole between them for every 12 atoms."]}, "run_times": {"this_property": ["r²SCAN relaxation in a fixed cell, 9 runs (12 atoms, 540 k-points, spin-polarised): from 32 s (1 step) to 90 s (5 steps) on 16 vCPUs (AMD EPYC), summing to 9.5 min."]}}